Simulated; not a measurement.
{"formula": "C14H11CrNO2", "space_group": "P-1", "property": "refractive index and optical absorption", "method": {"name": "r²SCAN+rVV10 by independent particles, moved to HSE06's gap, without excitons, local fields, phonons or spin–orbit coupling", "program": "dft", "known_error": "In our tests on three crystals of molecules or rare-gas atoms the refractive index was 6 to 9% too high, partly because their relaxed cells are denser than the measured ones."}, "notes": ["The onsets rest on HSE06's gap, which is too narrow in such crystals, and leave out excitons, which lower a real edge and so take back much of that error, or reverse it. In our two tests, that gap lay 0.3 and 0.4 eV above the measured edge of absorption.", "Coordinates of k are in the reciprocal axes of the conventional cell."], "caution": "The crystal's structure or ground state is in some doubt; see the notes after the results.", "values": {"refractive_index_at_long_wavelengths": 1.98, "electronic_permittivity": 3.91, "refractive_index_at_589_nm": 2.12, "refractive_index_at_589_nm_by_polarisation": {"at 3° from c": 1.91, "along b": 2.14, "perpendicular to the bc plane": 2.29}, "birefringence_at_long_wavelengths": 0.263, "birefringence_at_589_nm": 0.373, "abbe_number": 5.5, "onset_of_direct_absorption_at_1_per_μm_eV": 2.8, "onset_above_band_gap_eV": 0.03, "onset_of_direct_absorption_at_10_per_μm_eV": 2.81, "direct_absorption_at_589_nm_per_μm": 0, "efficiency_of_an_ideal_solar_cell_0.5_μm_thick_by_direct_absorption_percent": 7.0}, "structure": {"cell": {"a": 7.48, "b": 8.264, "c": 9.599, "alpha": 90.41, "beta": 111.61, "gamma": 92.77}, "sites": [["N", "2i", 0.0955, 0.0042, 0.2699], ["H", "2i", 0.0181, 0.4031, 0.2436], ["H", "2i", 0.2646, 0.8002, 0.7424], ["H", "2i", 0.2545, 0.0531, 0.5932], ["H", "2i", 0.2696, 0.8154, 0.9266], ["H", "2i", 0.2822, 0.3561, 0.5924], ["H", "2i", 0.2968, 0.077, 0.0542], ["H", "2i", 0.3162, 0.3808, 0.0482], ["H", "2i", 0.323, 0.5186, 0.821], ["H", "2i", 0.3599, 0.9029, 0.3397], ["H", "2i", 0.3784, 0.423, 0.3423], ["H", "2i", 0.4493, 0.8354, 0.6082], ["Cr", "2i", 0.0579, 0.2193, 0.7651], ["C", "2i", 0.0024, 0.1442, 0.2428], ["C", "2i", 0.0898, 0.6921, 0.1446], ["C", "2i", 0.1001, 0.2952, 0.2674], ["C", "2i", 0.0988, 0.6925, 0.4047], ["C", "2i", 0.2144, 0.8703, 0.8165], ["C", "2i", 0.2801, 0.1233, 0.6952], ["C", "2i", 0.2809, 0.0455, 0.8261], ["C", "2i", 0.2895, 0.0165, 0.3214], ["C", "2i", 0.2941, 0.2951, 0.6945], ["C", "2i", 0.2996, 0.3061, 0.3219], ["C", "2i", 0.3024, 0.1375, 0.9561], ["C", "2i", 0.3134, 0.3093, 0.9526], ["C", "2i", 0.3174, 0.3877, 0.8241], ["C", "2i", 0.3954, 0.1629, 0.3493], ["O", "2i", 0.1883, 0.632, 0.0908], ["O", "2i", 0.1966, 0.6282, 0.5127]], "relaxed_in": "r²SCAN+rVV10", "starting_structure": "a measured one from the Crystallography Open Database"}, "ground_state": {"method": "r²SCAN+rVV10", "program": "dft", "energy_above_hull_meV_per_atom": 282, "magnetic_order": "none"}, "notes_on_the_results": {"notes": ["Every transition is moved up by 0.78 eV, which makes the least direct gap 2.80 eV, as in HSE06. The band gap in HSE06 is 2.77 eV, and without phonons nothing is absorbed between the two.", "The transition across r²SCAN+rVV10's least direct gap, at a point near k = (0.2, −0.07, 0.25), is weak: its Kane energy 2|p|²/m is 0.24 eV, as a mean over polarisations. The first transition at that point whose mean Kane energy is 1 eV or more lies 2.50 eV higher. But absorption is strong just above that gap, so the transition across the least direct gap doesn't describe the edge.", "Some polarisation reaches 1 per μm at 2.80 eV, and at 3.00 eV all of them do, a spread of 0.20 eV. The first polarisation lies at 45° from b and the last at 14° from c, 90° apart.", "Up to 10 eV, the mean ε₂, smoothed by 0.1 eV, has 6 peaks, of which the lowest in energy and the most prominent are 3.2 at 2.9 eV, 3.9 at 4.1 eV, 4.7 at 5.4 eV and 4.4 at 6.7 eV.", "Sunlight (AM1.5G) offers 3.3 mA/cm² above the band gap of 2.77 eV, of which a film 500 nm thick on a mirror, with no reflection at its front, absorbs 3.1. With only the radiative loss of a perfect absorber with that gap, a film's efficiency would be 7.0%.", "The remaining notes are on the crystal's structure and ground state.", "In our tests on crystals of molecules, so narrow a gap in r²SCAN+rVV10 was typically 25 to 40% narrower than HSE06's."]}, "run_times": {"this_property": ["HSE06 single point with band energies (58 atoms, 3×3×3 k-mesh, bands at 10 k-points): 66 s on 32 vCPUs (Intel Xeon).", "r²SCAN+rVV10 single point with independent-particle optics (58 atoms, 36 k-points, 244 bands, k·p interpolation between the k-points): 72 s on 16 vCPUs (Intel Xeon).", "r²SCAN+rVV10 single point with independent-particle optics (58 atoms, 36 k-points, 1 k-point for the optics, 85 empty bands): 41 s on 16 vCPUs (Intel Xeon).", "Together these used 65 vCPU-minutes."]}}